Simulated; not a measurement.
{"material": "amorphous SiO₂/largely crystalline HfO₂ with an oxide layer of Ge, at 10.9×10¹⁴ cations/cm²", "family": "thinner and thicker dipole layers between amorphous silica and largely crystalline hafnia", "design": {"dopant": "Ge", "codopant": null, "share": 50, "cations": 12}, "added_cations_1e14_per_cm2": {"Ge": 10.88}, "method": "Learned potentials made this structure. NEP89 quenched the two films, and PET-MAD relaxed them, and then, with every mass set to 25 u, melted the middle of the stack at 5000 K, held it at 3200 K for 4.5 ps, cooled it to 1400 K in 9 ps and then to 100 K, and relaxed it. r²SCAN at 500 eV (PAW, Γ point, dipole correction) then relaxed it for up to 12 steps, towards 0.12 eV/Å. Atoms tagged 0 stayed where the potentials put them, and those tagged 2 moved as one body. The undoped stacks' and crystalline oxides' values were calculated beforehand in the DFT code, with the same PAW files. A threshold shift is the vacuum step of a blank, which is the same stack with a layer of HfO₂, less this stack's. The blank's layer has as many cations as this one. What HSE06 adds to the blank is taken from a blank with eight. No cell was tested for whether bonds still join the silica to the hafnia.", "check_against_measurements": "At this dose the method failed its check. With La, Al and Y, mean shifts from the blank were 0.37 V off, where predicting no shift gives 0.29, though the three came out in the measured order. From the stack with no layer, which wasn't the check's zero, they were 0.20 V off. The measured values were interpolated or scaled from other doses, and the other elements and quantities are unchecked at this one. No measured shift was compared for Ge.", "limits": "There is no silicon channel, gate metal or fixed charge, and the layer was put at the interface by hand. The potentials have no explicit long-range electrostatics. PET-MAD's energies favour large dipoles more than r²SCAN's do, so it probably exaggerates differences between layers. The slab's free faces can set its gap. The melt's height is fixed by an assumed volume for each oxide, which the added thickness mostly repeats.", "note": "This is one small glass. Its step scatters from glass to glass by 0.6 to 1.2 V, depending on the layer, so only the mean of many is a prediction. A state's shares are as the DFT code divides it among the atoms, and another division would give other shares.", "zero_of_the_shifts": "The blank only adds HfO₂ to HfO₂, which should shift nothing, yet its vacuum step lies 0.41 ± 0.05 V from that of the stack with no layer, for an unknown cause. So the zero of these shifts is unsure by about that much, and those from the blank were mostly more negative than the measured ones. This layer's mean shift is negative from the blank and positive from the stack with no layer, so the calculation doesn't show which way it moves a threshold.", "threshold_shift_of_all_cells_V": {"mean": -0.323, "standard_error": 0.074, "cells": 127, "mean_from_the_stack_with_no_layer": 0.088}, "r2SCAN": {"vacuum_step_hafnia_less_silica_eV": -3.917, "slab_gap_eV": 0.475, "highest_filled_state_shares": {"O": 0.93, "Si": 0.07, "Hf": 0.0, "Ge": 0.0}, "lowest_empty_state_shares": {"O": 0.56, "Si": 0.0, "Hf": 0.14, "Ge": 0.3}, "threshold_shift_V": 2.464, "largest_force_left_eV_per_angstrom": 0.074, "dopants": {"Ge": {"effective_coordination_number": 4.07, "oxygen_bond_angstrom": 1.765, "share_of_its_oxygens_on_Si": 0.14, "share_of_its_oxygens_on_Hf": 0.51}}, "Si_O_Si_bridges": 45, "oxygens_on_one_Si": 6, "O_O_bonds": 0}, "structure_from_the_learned_potentials": {"cell_angstrom": [10.5, 10.5, 30.0], "elements": "O Si O Si O O Si Si O Si O Si O O O O Si O O O O Si Si O O O Si O O O O O Si O O O O Si O O O O Si O O Si Si Si O O O Si O O Si O O O O O O Si Si O O O O O Si Si Si Si O O O O O Hf O Hf O Hf O O O O Hf O O O Hf O O O Hf Hf O O O O O Hf O O O Hf O O O O O Hf Hf Hf Hf Hf Hf O O Hf O O O O Hf Hf O Hf O O Hf O Hf O O O O Hf Hf Hf O O O O O O Ge O O O O Ge Ge O O O O Ge Ge O O O Ge Ge O O O Ge O O Ge Ge O O O O O Ge Ge O", "tags": "110001111000001110101000011001101010100010010100000011001001111111111100121211121111221212211211111221221222122112122122212212122222111122121211111111111111111111111111111111111111", "positions_angstrom": [[0.191, 0.169, 12.484], [5.248, 2.696, 12.283], [5.775, 4.204, 5.338], [0.482, 7.724, 5.981], [7.397, 4.171, 7.348], [2.792, 3.589, 9.702], [5.342, 0.024, 10.545], [0.145, 9.323, 11.538], [6.496, 3.745, 12.21], [7.151, 4.893, 5.901], [1.87, 5.605, 8.216], [2.647, 4.184, 8.227], [4.549, 8.046, 6.239], [10.038, 4.964, 7.212], [7.41, 2.602, 9.472], [7.105, 5.26, 10.233], [6.429, 6.566, 9.576], [0.224, 9.252, 5.437], [7.013, 6.272, 12.853], [6.677, 8.81, 7.352], [5.488, 1.483, 11.232], [1.114, 0.074, 5.889], [10.056, 5.0, 5.581], [2.691, 8.866, 8.142], [0.391, 0.531, 7.258], [1.239, 4.73, 11.499], [2.324, 3.503, 11.24], [0.072, 7.45, 7.557], [1.223, 1.496, 5.108], [10.305, 6.144, 9.77], [9.053, 2.131, 11.72], [8.544, 4.627, 5.077], [2.699, 9.294, 9.714], [0.797, 4.043, 5.101], [1.401, 2.215, 11.591], [3.434, 2.932, 5.392], [6.6, 10.15, 9.563], [5.918, 7.465, 6.87], [4.088, 4.281, 7.491], [10.306, 6.548, 5.099], [3.201, 5.948, 16.285], [8.363, 1.619, 7.442], [0.286, 5.98, 8.237], [7.622, 7.63, 9.412], [2.669, 10.062, 5.943], [7.396, 5.052, 11.831], [9.507, 0.617, 8.065], [7.537, 9.067, 8.698], [5.611, 6.534, 8.162], [2.092, 7.518, 5.929], [8.942, 9.605, 8.17], [4.738, 3.371, 6.295], [9.202, 9.027, 11.007], [9.765, 1.197, 9.525], [7.131, 2.637, 7.832], [1.788, 3.089, 7.354], [9.035, 5.023, 11.946], [5.706, 2.26, 7.065], [6.842, 6.506, 5.933], [4.283, 7.293, 13.019], [3.875, 10.448, 9.801], [8.907, 2.419, 10.129], [4.488, 7.963, 11.56], [5.247, 9.392, 11.724], [5.371, 6.956, 10.701], [3.133, 8.093, 10.722], [8.275, 6.988, 16.562], [1.24, 9.629, 10.318], [0.018, 1.743, 12.342], [10.239, 4.937, 10.85], [1.808, 2.898, 5.717], [3.081, 8.616, 6.577], [1.091, 2.588, 18.814], [2.037, 9.011, 24.919], [0.214, 0.301, 19.301], [5.537, 9.009, 24.915], [7.856, 0.643, 19.004], [0.141, 6.614, 20.757], [7.386, 8.503, 19.225], [3.788, 2.612, 24.481], [2.132, 2.838, 21.109], [3.854, 6.82, 20.853], [2.396, 4.29, 14.165], [2.108, 5.719, 21.253], [3.79, 4.081, 23.09], [7.289, 4.08, 23.099], [6.768, 8.183, 16.862], [2.046, 6.568, 24.864], [3.41, 8.53, 20.012], [0.287, 4.084, 23.103], [7.287, 2.607, 24.486], [3.274, 5.891, 19.037], [7.143, 5.652, 19.26], [9.037, 6.567, 24.871], [1.963, 9.685, 19.0], [0.405, 1.64, 20.779], [5.624, 0.179, 21.051], [5.603, 2.645, 21.319], [0.295, 4.72, 19.92], [2.041, 3.76, 24.911], [7.291, 1.355, 22.9], [5.262, 9.364, 19.523], [3.796, 6.609, 22.905], [0.28, 1.358, 22.905], [5.575, 7.917, 21.021], [5.54, 5.198, 23.387], [0.285, 9.33, 23.105], [7.29, 6.608, 22.908], [4.244, 0.352, 15.892], [3.786, 9.329, 23.098], [9.035, 3.758, 24.919], [7.42, 1.622, 20.783], [2.146, 4.191, 19.639], [3.789, 7.86, 24.492], [3.797, 1.558, 20.799], [0.287, 7.863, 24.499], [9.037, 5.199, 23.395], [2.06, 0.292, 21.191], [5.538, 1.315, 24.851], [7.287, 7.86, 24.495], [3.786, 1.354, 22.899], [2.414, 8.294, 17.592], [7.289, 9.327, 23.101], [5.539, 6.565, 24.865], [8.763, 4.451, 19.366], [0.286, 2.611, 24.489], [9.277, 3.821, 17.596], [5.538, 10.443, 23.382], [0.289, 6.61, 22.913], [9.035, 9.011, 24.923], [2.036, 10.447, 23.388], [5.535, 3.757, 24.912], [7.322, 6.957, 20.739], [4.083, 3.313, 19.434], [5.391, 5.357, 21.133], [9.017, 0.221, 21.263], [2.035, 1.319, 24.856], [9.036, 10.447, 23.389], [9.258, 9.376, 19.712], [2.04, 5.2, 23.389], [0.748, 8.398, 20.048], [9.033, 1.316, 24.862], [9.146, 2.737, 20.631], [10.088, 8.904, 17.696], [5.131, 7.559, 18.024], [3.726, 0.354, 19.165], [5.619, 3.938, 20.074], [7.015, 3.156, 19.348], [8.876, 5.5, 21.258], [5.196, 5.064, 14.496], [1.418, 0.145, 16.873], [2.571, 0.056, 15.487], [3.518, 6.981, 17.619], [8.07, 9.858, 16.454], [0.655, 8.136, 12.67], [2.414, 9.005, 14.72], [9.915, 6.466, 18.639], [9.913, 7.185, 17.045], [0.798, 8.366, 14.376], [5.939, 7.735, 15.185], [4.096, 3.192, 16.185], [1.166, 3.3, 16.268], [0.027, 2.666, 17.391], [10.047, 10.212, 16.469], [9.843, 3.711, 9.856], [10.182, 9.654, 14.857], [9.044, 7.964, 21.11], [1.426, 2.903, 14.595], [9.507, 1.335, 16.84], [3.779, 3.393, 12.007], [5.655, 6.635, 13.871], [7.214, 0.633, 17.346], [5.269, 2.063, 13.793], [10.454, 2.594, 13.756], [0.442, 7.071, 15.605], [6.564, 1.923, 16.393], [5.889, 9.984, 17.667], [5.034, 1.874, 15.488], [3.714, 4.638, 15.265], [2.302, 1.403, 14.407]]}, "structure_after_r2SCAN": {"cell_angstrom": [10.5, 10.5, 30.0], "elements": "O Si O Si O O Si Si O Si O Si O O O O Si O O O O Si Si O O O Si O O O O O Si O O O O Si O O O O Si O O Si Si Si O O O Si O O Si O O O O O O Si Si O O O O O Si Si Si Si O O O O O Hf O Hf O Hf O O O O Hf O O O Hf O O O Hf Hf O O O O O Hf O O O Hf O O O O O Hf Hf Hf Hf Hf Hf O O Hf O O O O Hf Hf O Hf O O Hf O Hf O O O O Hf Hf Hf O O O O O O Ge O O O O Ge Ge O O O O Ge Ge O O O Ge Ge O O O Ge O O Ge Ge O O O O O Ge Ge O", "tags": "110001111000001110101000011001101010100010010100000011001001111111111100121211121111221212211211111221221222122112122122212212122222111122121211111111111111111111111111111111111111", "positions_angstrom": [[0.234, 0.152, 12.505], [5.236, 2.68, 12.278], [5.775, 4.204, 5.338], [0.482, 7.724, 5.981], [7.397, 4.171, 7.348], [2.786, 3.585, 9.706], [5.314, -0.025, 10.562], [0.054, 9.326, 11.515], [6.474, 3.738, 12.209], [7.151, 4.893, 5.901], [1.87, 5.605, 8.216], [2.647, 4.184, 8.227], [4.549, 8.046, 6.239], [10.038, 4.964, 7.212], [7.409, 2.591, 9.478], [7.111, 5.245, 10.224], [6.435, 6.556, 9.564], [0.224, 9.252, 5.437], [7.01, 6.244, 12.853], [6.677, 8.81, 7.352], [5.468, 1.428, 11.283], [1.114, 0.074, 5.889], [10.056, 5.0, 5.581], [2.691, 8.866, 8.142], [0.391, 0.531, 7.258], [1.232, 4.727, 11.512], [2.32, 3.508, 11.236], [0.072, 7.45, 7.557], [1.223, 1.496, 5.108], [10.298, 6.134, 9.771], [9.054, 2.11, 11.724], [8.544, 4.627, 5.077], [2.652, 9.278, 9.709], [0.797, 4.043, 5.101], [1.405, 2.226, 11.629], [3.434, 2.932, 5.392], [6.565, 10.124, 9.574], [5.918, 7.465, 6.87], [4.088, 4.281, 7.491], [10.306, 6.548, 5.099], [3.094, 5.94, 16.337], [8.363, 1.619, 7.442], [0.286, 5.98, 8.237], [7.615, 7.623, 9.406], [2.669, 10.062, 5.943], [7.393, 5.031, 11.812], [9.507, 0.617, 8.065], [7.537, 9.067, 8.698], [5.611, 6.534, 8.162], [2.092, 7.518, 5.929], [8.942, 9.605, 8.17], [4.738, 3.371, 6.295], [9.12, 9.063, 11.036], [9.774, 1.189, 9.527], [7.131, 2.637, 7.832], [1.788, 3.089, 7.354], [9.028, 5.0, 11.953], [5.706, 2.26, 7.065], [6.842, 6.506, 5.933], [4.196, 7.188, 12.951], [3.836, 10.424, 9.848], [8.909, 2.401, 10.127], [4.433, 7.905, 11.506], [5.195, 9.324, 11.728], [5.36, 6.905, 10.693], [3.089, 8.034, 10.669], [8.097, 7.052, 16.557], [1.205, 9.605, 10.332], [0.015, 1.712, 12.339], [10.233, 4.934, 10.847], [1.808, 2.898, 5.717], [3.081, 8.616, 6.577], [1.105, 2.647, 18.809], [2.071, 9.107, 24.91], [0.255, 0.327, 19.312], [5.571, 9.105, 24.906], [7.901, 0.646, 19.013], [0.165, 6.682, 20.741], [7.369, 8.564, 19.326], [3.822, 2.708, 24.472], [2.18, 2.929, 21.062], [3.878, 6.885, 20.85], [2.405, 4.322, 14.157], [2.129, 5.77, 21.254], [3.824, 4.177, 23.081], [7.324, 4.176, 23.09], [6.648, 8.336, 16.659], [2.08, 6.664, 24.854], [3.473, 8.624, 20.023], [0.321, 4.18, 23.093], [7.321, 2.703, 24.476], [3.294, 6.011, 19.039], [6.954, 5.523, 19.363], [9.071, 6.663, 24.861], [2.03, 9.769, 19.012], [0.47, 1.686, 20.75], [5.67, 0.286, 21.069], [5.72, 2.793, 21.26], [0.369, 4.91, 19.727], [2.075, 3.856, 24.902], [7.325, 1.451, 22.89], [5.323, 9.447, 19.552], [3.83, 6.705, 22.896], [0.314, 1.454, 22.895], [5.602, 7.978, 21.047], [5.574, 5.294, 23.378], [0.319, 9.426, 23.096], [7.324, 6.704, 22.899], [4.225, 0.361, 15.915], [3.82, 9.425, 23.089], [9.069, 3.854, 24.91], [7.486, 1.701, 20.746], [2.205, 4.262, 19.576], [3.823, 7.956, 24.482], [3.901, 1.721, 20.782], [0.321, 7.959, 24.489], [9.071, 5.295, 23.386], [2.105, 0.376, 21.197], [5.573, 1.411, 24.842], [7.322, 7.956, 24.486], [3.82, 1.45, 22.89], [2.473, 8.405, 17.606], [7.324, 9.423, 23.092], [5.573, 6.661, 24.855], [8.799, 4.49, 19.326], [0.32, 2.707, 24.48], [9.367, 3.94, 17.562], [5.572, 10.539, 23.373], [0.324, 6.706, 22.904], [9.069, 9.106, 24.914], [2.07, 10.542, 23.379], [5.569, 3.853, 24.902], [7.343, 7.03, 20.742], [4.181, 3.481, 19.443], [5.366, 5.433, 21.207], [9.068, 0.302, 21.265], [2.07, 1.415, 24.846], [9.07, 10.543, 23.38], [9.27, 9.409, 19.718], [2.074, 5.296, 23.38], [0.784, 8.415, 19.996], [9.068, 1.412, 24.853], [9.236, 2.832, 20.6], [9.98, 8.958, 17.706], [5.152, 7.623, 17.926], [3.775, 0.481, 19.197], [5.78, 4.12, 19.982], [7.108, 3.12, 19.268], [8.906, 5.544, 21.228], [5.216, 5.173, 14.641], [1.392, 0.191, 16.868], [2.553, 0.061, 15.468], [3.524, 7.048, 17.577], [8.037, 9.956, 16.399], [0.559, 8.102, 12.688], [2.355, 8.992, 14.753], [9.536, 6.627, 18.752], [9.725, 7.244, 17.074], [0.723, 8.378, 14.37], [5.879, 7.895, 14.987], [4.08, 3.23, 16.206], [1.217, 3.282, 16.231], [0.064, 2.719, 17.352], [10.036, 10.268, 16.465], [9.849, 3.693, 9.875], [10.157, 9.708, 14.862], [9.072, 8.03, 21.163], [1.454, 2.902, 14.537], [9.495, 1.386, 16.911], [3.773, 3.389, 12.019], [5.618, 6.649, 13.784], [7.237, 0.717, 17.35], [5.267, 2.098, 13.82], [10.456, 2.55, 13.778], [0.317, 7.14, 15.697], [6.528, 1.987, 16.421], [5.901, 10.073, 17.705], [4.997, 1.901, 15.502], [3.699, 4.674, 15.28], [2.367, 1.421, 14.393]]}, "run_times": ["melt and quench of 2 cells with the learned potential PET-MAD, 64 runs (180 atoms): 3,212 to 9,440 s each on 4 vCPUs (AMD EPYC, Intel Xeon).", "r²SCAN relaxation, 128 runs (180 atoms): 86 to 940 s each on 16 vCPUs (AMD EPYC, Intel Xeon).", "HSE06 single point, 4 runs (180 atoms): 495 to 1,134 s each on 16 vCPUs (AMD EPYC)."]}